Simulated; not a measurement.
{"formula": "Ba6IrPt", "space_group": "R-3", "property": "Mössbauer parameters", "of": {"nucleus": "193Ir"}, "method": {"name": "r²SCAN", "program": "our DFT code", "known_error": "In our tests its isomer shifts missed 7 measured ones by 0.12 mm/s on average, of a range of 2.5, but none was in an alloy."}, "notes": ["The parameters are for atoms at rest. They are calculated with harder PAW data than usual. Velocities are for the γ ray of 73 keV. The splitting has the sign of eQVzz, for the ground level's tabulated quadrupole moment Q of +751 mb (Stone, IAEA, INDC(NDS)-0833, 2021).", "The isomer shift is against Ir metal, from the density at the nucleus by a straight line that is fitted to the measured shifts of 7 sites. So few sites make the known error itself unsure, and five of them are complex ions, which we calculated in salts of our own choice. We have compared this nucleus's splitting with measurement in only one oxide, where they agreed.", "Spin–orbit coupling is left out, which can move the gradients at and beside Ir and Pt. In our tests it moved some heavy elements' by next to nothing, and Bi's in Bi₂Se₃ by over half.", "In our repeats, our DFT code's and VASP's largest splittings of this nucleus differed by over a quarter in 8 of 34 crystals."], "values": {"sites": {"Ir": {"isomer_shift_mm_per_s": 3.02}}}, "structure": {"cell": {"a": 7.807, "c": 22.193}, "sites": [["Ba", "18f", 0.0058, 0.3583, 0.7483], ["Ir", "3a", 0, 0, 0], ["Pt", "3b", 0, 0, 0.5]], "relaxed_in": "r²SCAN", "starting_structure": "a calculated one from the Alexandria database"}, "ground_state": {"method": "r²SCAN", "program": "our DFT code", "energy_above_hull_meV_per_atom": 32, "magnetic_order": "none"}, "notes_on_the_results": {"notes": ["By Löwdin's projections, Ir's d orbitals hold 8.33 electrons, and dxy + dx²−y² − (dxz + dyz)/2 − dz² is +0.01, with z along the axis of Vzz. These counts move charge from anions to cations, so they compare only between sites with like neighbours, and to about 0.03 electron. A positive imbalance makes Vzz more positive, but uneven p orbitals, which aren't counted, often outweigh it."]}, "run_times": {"this_property": ["Our DFT code, r²SCAN single point with electric field gradients, 2 runs (8 atoms, 800 eV cutoff): 49 s (448 k-points) and 89 s (11×11×11 k-mesh) on 16 vCPUs (AMD EPYC).", "Our DFT code, r²SCAN single point (8 atoms, 245 k-points): 35 s on 4 vCPUs (AMD EPYC).", "Together these used 39 vCPU-minutes."]}}